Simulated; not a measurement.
{"formula": "GaAl2As3", "space_group": "Cc", "property": "point defect", "of": {"defect": "Al on Ga's site"}, "method": {"name": "HSE06 supercell at one k-point, with the atoms held where r²SCAN left them after a search in PBEsol, and corrected for its size", "program": "VASP 6.6.1, with our DFT code for the band gap and the permittivities, and pydefect 0.10.1 for the correction", "known_error": "This sort of defect wasn't checked systematically, but donors' levels deeper than 0.1 eV were 0.3 eV from measured ones on average, and anion vacancies' 0.5 eV."}, "notes": ["VASP then ran HSE06 on one of the defect's structures and on the perfect cell, with the atoms held. Those are the states that were stable in r²SCAN or might become so, and the hybrid hasn't tested any other charge. The valence-band top is the perfect cell's highest level, moved by r²SCAN's step from its k-point to the true top, and the gap of 2.1 eV is HSE06's by our DFT code.", "An electron that might trap itself beside it wasn't sought. Only the nearest neighbours are listed, so longer bonds may be left out.", "The remaining notes are on the crystal's structure and ground state.", "The gap in r²SCAN is typically 20 to 30% too narrow, by our tests."], "values": {"host_band_gap_eV": 2.08, "stable_charges": [0], "transition_levels": []}, "structure": {"cell": {"a": 6.948, "b": 12.043, "c": 6.948, "beta": 109.41}, "sites": [["Ga", "4a", 0, 0.0831, 0], ["Al", "4a", 0.0001, 0.2499, 0.4999], ["Al", "4a", 0.4993, 0.0834, 0.4999], ["As", "4a", 0.3745, 0.4166, 0.1248], ["As", "4a", 0.3749, 0.2501, 0.6251], ["As", "4a", 0.3752, 0.0834, 0.125]], "relaxed_in": "r²SCAN", "starting_structure": "a calculated one from the Alexandria database"}, "ground_state": {"method": "r²SCAN", "program": "our DFT code", "energy_above_hull_meV_per_atom": 3, "magnetic_order": "none"}, "notes_on_the_results": {"notes": ["Charges from +2 to −2 were calculated, in a supercell of 48 atoms whose images lie 10.6 Å apart. There, at one mean-value k-point, away from Γ, VASP relaxed 14 defect structures with PBEsol, and then, with r²SCAN, the best at each charge that the defect held. A relaxation stops, often at its first step in the second functional, once it is predicted to gain under 4 meV more in the first or 8 meV in the second, and that gain is counted. One that runs out of steps may have up to 50 meV left. The size correction (after Kumagai and Oba) uses a static permittivity of 11.2.", "The defect is neutral at every Fermi level, with no level found in the gap. No positive state was found to be stable in the gap. No negative state was found to be stable in the gap.", "Counting from the valence-band top, the study from r²SCAN's energies, in the same gap, has no level in the gap.", "At a charge of 0, it has 4 As at 2.46 Å, where Ga had 4 As at 2.46 Å."]}, "run_times": {"this_property": ["Our DFT code, r²SCAN single point (12 atoms, 36 k-points): 12 s on 4 vCPUs (AMD EPYC).", "Our DFT code, HSE06 single point with band energies (12 atoms, 36 k-points, bands at 1 k-point): 69 s on 16 vCPUs (AMD EPYC).", "Our DFT code, r²SCAN single point with band energies (12 atoms, 80 k-points, bands at 4 k-points): 15 s on 4 vCPUs (AMD EPYC).", "Our DFT code, r²SCAN DFPT Γ-point phonons, permittivity and Born charges with their ground state (12 atoms, 4×4×4 k-mesh, 6×6×6 k-mesh for the density and further k-points of its own for the field's response): 83 s on 16 vCPUs (AMD EPYC).", "pydefect, finite-size charge corrections, 11 runs: 2 to 3 s each on 4 vCPUs (AMD EPYC), summing to 23 s.", "Its runs, timed or not, include those on the perfect crystal, and the semilocal search for the defect's structures."]}}